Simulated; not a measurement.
{"formula": "Ca2Ag5Zn", "space_group": "Cmcm", "property": "Bader charges", "method": {"name": "r²SCAN, with Bader's analysis of the density", "program": "our DFT code", "known_error": "In our tests on over 100 crystals, our DFT code's and VASP's mean charges of an element differed by 0.01 e in the median, and by about 0.3 e at most, in perchlorates, where our DFT code's match a calculation with all the electrons."}, "notes": ["Sites are numbered by element in the order of the structure's list, and are given only where an element's atoms differ by 0.05 e or more.", "A Bader charge is not an oxidation state: in a salt it's usually smaller, and in an alloy it also counts how the atoms share the space.", "Our own script averages the atoms' charges, and gives any maximum of the density on a bond between two like atoms of a non-metal or metalloid to those atoms.", "Electrons between the atoms, as in an electride, count as an atom's unless the density has a maximum there."], "values": {"mean_charges_e": {"Ca": 1.42, "Ag": -0.49, "Zn": -0.38}, "charges_of_unlike_sites_e": {"Ag1": -0.37, "Ag2": -0.39, "Ag3": -0.66}, "mean_basin_volumes_Å3": {"Ca": 15.0, "Ag": 24.1, "Zn": 25.2}}, "structure": {"cell": {"a": 4.36, "b": 16.645, "c": 9.673}, "sites": [["Ca", "4a", 0, 0, 0], ["Ca", "4c", 0, 0.1965, 0.25], ["Ag", "4c", 0, 0.394, 0.25], ["Ag", "8f", 0, 0.1932, 0.6061], ["Ag", "8f", 0, 0.3612, 0.5366], ["Zn", "4c", 0, 0.5483, 0.25]], "relaxed_in": "r²SCAN", "starting_structure": "a calculated one from the Alexandria database"}, "ground_state": {"method": "r²SCAN", "program": "our DFT code", "energy_above_hull_meV_per_atom": 64, "magnetic_order": "none"}, "run_times": {"this_property": ["Our DFT code, r²SCAN single point with Bader charges (16 atoms, 270 k-points): 20 s on 16 vCPUs (Intel Xeon)."]}}